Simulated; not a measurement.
{"formula": "Y2Sc3", "space_group": "I4/mmm", "property": "Bader charges", "method": {"name": "r²SCAN, with Bader's analysis of the density", "program": "our DFT code", "known_error": "In our tests on over 100 crystals, our DFT code's and VASP's mean charges of an element differed by 0.01 e in the median, and by about 0.3 e at most, in perchlorates, where our DFT code's match a calculation with all the electrons."}, "notes": ["A Bader charge is not an oxidation state: in a salt it's usually smaller, and in an alloy it also counts how the atoms share the space.", "Our own script averages the atoms' charges, and gives any maximum of the density on a bond between two like atoms of a non-metal or metalloid to those atoms.", "Electrons between the atoms, as in an electride, count as an atom's unless the density has a maximum there.", "The remaining notes are on the crystal's structure and ground state.", "r²SCAN can give a metal moments that are too large, or that the real one lacks, and can choose the wrong order."], "caution": "Some of these results are doubtful; see the notes after them.", "structure": {"cell": {"a": 3.519, "c": 23.17}, "sites": [["Y", "4e", 0, 0, 0.1901], ["Sc", "2a", 0, 0, 0], ["Sc", "4e", 0, 0, 0.4123]], "relaxed_in": "r²SCAN", "starting_structure": "a calculated one from the Alexandria database"}, "values": {"mean_charges_e": {"Y": 0.3, "Sc": null}, "mean_basin_volumes_Å3": {"Y": 29.9, "Sc": 25.6}, "electrons_outside_the_atoms_per_formula_unit": null}, "ground_state": {"method": "r²SCAN", "program": "our DFT code", "energy_above_hull_meV_per_atom": 79, "magnetic_order": "antiferromagnetic"}, "notes_on_the_results": {"notes": ["The density has maxima away from the nuclei, whose 0.74 electrons per formula unit belong to no atom.", "Some are so faint that a small change of the density could remove them. Sc has +0.05 e with them and about −0.15 without, so its charge is not settled.", "The basins leave out 5% of the cell, where the density is under 0.001 electrons per bohr³ or belongs to no atom.", "The remaining notes are on the crystal's structure and ground state.", "Against the structure on which the magnetic orders were first compared, the lowest one's relaxation strains the crystal by up to 1.8% and shifts atoms by up to 0.14 Å."]}, "run_times": {"this_property": ["Our DFT code, r²SCAN single point with Bader charges (5 atoms, 784 k-points, spin-polarised): 2.0 min on 4 vCPUs (AMD EPYC)."]}}